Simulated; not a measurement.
{"step": "SiH2I2* → SiH2I* + I*", "covered_by": "(Cp)*, 6 in the cell, or 4.0 a nm²", "abbreviations": {"Cp": "cyclopentadienyl, C5H5"}, "face": "CoSi₂(111)", "about": "Part of a network of reactions for the thermal atomic layer deposition of CoSi2 on itself. The slab was cut from the crystal at rev-vdW-DF2's lattice (a = 5.349 Å), and is 10.7 Å thick, with its lowest 50% of atoms held and Si outermost. In rev-vdW-DF2 it had the lowest surface energy of 18 endings of 9 low-index faces that aren't polar, each in its smallest cell, at chemical potentials midway between those of the film's equilibria with its two neighbouring solids. In rev-vdW-DF2's tests of this slab with Cl, CO and an adatom, a finer k-mesh than the energies' moved an energy of adsorption by up to 0.02 eV (1.6%), a wider cell (where the site was the same) by 0.01 eV (1.2%), and more held layers by 0.09 eV (7.5%), where the percentages are of those energies' mean size.", "method": "Plane-wave PAW DFT in our DFT code. rev-vdW-DF2 made the structures and vibrations, from starts that learned potentials proposed, and r²SCAN+rVV10, optB88-vdW and RPBE are single points on those structures. optB88-vdW is close kin to rev-vdW-DF2, so their agreement shows little. RPBE has no dispersion, so it binds large fragments too weakly, to the slab and to each other. A star marks what is adsorbed. Energies are electronic, with no zero-point energy unless they say so. PET-MAD ran with D3 dispersion. The slab is Co48Si96, with its lowest 72 atoms held, in a cell of 1.49 nm² by 32.5 Å, with a dipole correction. Its k-mesh is 2×2 shifted for structures and 3×3 shifted for energies, which are extrapolated from a Gaussian smearing of 0.2 eV. Each energy had a search for lower electronic states. rev-vdW-DF2's also tested for a magnet, and the other methods have spin only where it found one. In a bond or a structure the slab's atoms are marked (s) and the layer's (l), and z is from the slab's highest atom under the layer alone. Atoms count as bonded within 1.22 times the sum of their covalent radii plus 0.1 Å, and hollows of different stacking aren't told apart. Wavenumbers are with the slab held still, so by the reduced mass the stretch of a bond to one of its atoms is too low, by up to about half where that atom is much the lighter. The layer is held still too, so the stretch of a heavy atom's bond to one of its light atoms can be several times too low. The layer's copies are spectators, and whatever the equation names is added to them. Every structure has that same count, which stay whole on the slab but are arranged anew, and its energy is taken against the layer alone, as its own search arranged it, which needn't be the lowest way. What is added can squeeze the spectators into the rest of a small cell, which can cost more than on a wide face at this coverage. Only a metal atom that is added, bare or in a complex, may bond to spectators, and not if one of its ligands is their like. Any other bond to one counts as another species, and so as another step. Whether such a layer would form, or last at a process's temperature, isn't tested here. Each reactant and product is at its lowest found, in a cell of its own with the whole layer. But SiH2I2* was sought by landing the free molecule, so a lower form may lie behind a barrier. A path may pass through such a form, and the values still count from the given one.", "the_layer_alone_in_rev-vdW-DF2": {"copies_by_their_bonds": {"C to 1 Si": 3, "C to 1 Co; C to 1 Si (×2)": 1, "C to 1 Co; C to 1 Co and 1 Si; C to 1 Si": 1, "C to 1 Co and 1 Si (×4); C to 1 Si": 1}}, "search": "The learned potential PET-MAD began 18 scans and 40 guesses with the bonds half made, tried tops in 160 further arrangements of the spectators, and refined the lowest. DFT tried 2 of its lowest paths, and a lower one may exist. Moves between sites, of the spectators too, are taken to be faster than the step.", "known_errors": ["Against 15 barriers of small molecules on Ru, Rh, Ir and NiAl, derived from measurements (three are those of functionals that match molecular beams, one of them RPBE), the mean absolute error was 0.41 eV (46% of the mean size) in rev-vdW-DF2, 0.50 (55%) in r²SCAN+rVV10, 0.35 (39%) in optB88-vdW and 0.16 (18%) in RPBE. On average rev-vdW-DF2 put the 7 from the gas 0.56 eV (77%) too low, the 5 splittings on the surface 0.29 eV (31%) too low and the 3 recombinations 0.28 eV (22%) too high. In rev-vdW-DF2, 29 differences between them of over 0.2 eV (0.87 on average) were 58% off, and 86% had the right sign. So rev-vdW-DF2 missed our pass mark (0.2 eV and 25%, with differences under 50% off and 85% right in sign). RPBE met it. Trends between faces are barely tested. No measured case had a halogen, a precursor or a large ligand, or was on Mo or a silicide.", "That check is of clean faces. Among spectators only two values were checked, water's binding among O on Ru and CO's barrier to burning among O on Rh (with 0.44 of a layer, against the measured 0.5), and the mean absolute error was 0.18 eV (20% of the mean size) in rev-vdW-DF2, 0.33 (37%) in r²SCAN+rVV10, 0.18 (21%) in optB88-vdW and 0.27 (30%) in RPBE. These are too few for a pass.", "A lower arrangement may exist. A fragment that is no step's reactant has seldom had such a start.", "Of 161 random states and tops on covered faces, a search twice as long from another seed found one lower by over 0.1 eV for 29 (18%), by 1.12 eV at most, and only a higher one for 25. It found one for 1 of the 2 that had none.", "In 14 random cases with no spin in the narrower cells, VASP's r²SCAN+rVV10 gave the saddles' heights over their two ends within 0.008 eV of this program's on average (1.0% of their mean size), and 0.04 eV at worst."], "outcome": "On the lowest proposed path DFT found no saddle, and its products relaxed straight back to the reactants. The path may rise further, so the barrier is a lower bound for it. The top is no stationary point: DFT relaxed it with its reacting coordinates held where PET-MAD's path was highest, and with springs on any other bond within the adsorbate that was about to part.", "top_above_the_reactants_eV": {"covered": {"rev-vdW-DF2": 1.35, "r²SCAN+rVV10": 1.35, "optB88-vdW": 1.42, "RPBE": 2.06, "range": "0.71 eV, 46% of their mean size (0.07 eV without RPBE)"}, "clean": {"rev-vdW-DF2": 0.34, "r²SCAN+rVV10": 0.24, "optB88-vdW": 0.46, "RPBE": 0.57}}, "top_above_the_free_molecule_eV": {"covered": {"rev-vdW-DF2": 0.8, "r²SCAN+rVV10": 0.77, "optB88-vdW": 0.7, "RPBE": 2.35, "range": "1.65 eV, 143% of their mean size (0.10 eV without RPBE)", "signs": "agree"}, "clean": {"rev-vdW-DF2": -0.19, "r²SCAN+rVV10": -0.29, "optB88-vdW": -0.17, "RPBE": 0.8}}, "top_above_the_products_eV": {"covered": {"rev-vdW-DF2": 1.39, "r²SCAN+rVV10": 1.49, "optB88-vdW": 1.58, "RPBE": 1.1, "range": "0.48 eV, 35% of their mean size (0.19 eV without RPBE)"}, "clean": {"rev-vdW-DF2": 1.67, "r²SCAN+rVV10": 1.81, "optB88-vdW": 1.61, "RPBE": 1.6}}, "reaction_energy_eV": {"covered": {"rev-vdW-DF2": -0.04, "r²SCAN+rVV10": -0.14, "optB88-vdW": -0.16, "RPBE": 0.96, "range": "1.12 eV, 345% of their mean size (0.12 eV without RPBE)", "signs": "differ, but only by RPBE's"}, "clean": {"rev-vdW-DF2": -1.33, "r²SCAN+rVV10": -1.57, "optB88-vdW": -1.15, "RPBE": -1.03}}, "rates": {"about": "By transition-state theory, at kT/h over the highest in free energy of the top and the two sides, with no tunnelling, diffusion or count of equivalent paths. Where two fragments meet, a constant is per site, and is to be multiplied by both coverages. The adsorbate's atoms vibrate harmonically on a rigid slab, with imaginary modes and those under 50 cm⁻¹ raised to that, which understates the entropy of what is loosely bound. They leave out the layer's own vibrations and the entropy of its arrangements.", "°C": [200, 300, 400], "forward": {"rev-vdW-DF2_zero_point_change_to_the_top_eV": -0.07, "rev-vdW-DF2_prefactor_over_the_top_at_300_°C_per_s": "4.6e+12", "log10_rate_constant_per_s": {"rev-vdW-DF2": [-1.0, 1.5, 3.2], "r²SCAN+rVV10": [-1.0, 1.4, 3.1], "optB88-vdW": [-1.8, 0.8, 2.6], "RPBE": [-8.5, -4.8, -2.1], "range": [7.5, 6.3, 5.3], "range_without_RPBE": [0.8, 0.7, 0.6]}}, "backward": {"rev-vdW-DF2_zero_point_change_to_the_top_eV": -0.06, "rev-vdW-DF2_prefactor_over_the_top_at_300_°C_per_s": "2.8e+13", "log10_rate_constant_per_s": {"rev-vdW-DF2": [-0.8, 1.7, 3.5], "r²SCAN+rVV10": [-1.9, 0.8, 2.8], "optB88-vdW": [-2.8, 0.1, 2.1], "RPBE": [2.3, 4.3, 5.7], "range": [5.1, 4.2, 3.6], "range_without_RPBE": [2.0, 1.6, 1.4]}}, "from_the_gas": {"about": "Of an ideal gas that is trapped at every collision, and then either leaves or takes this step, on 15 sites a nm². It assumes a free way to where the path begins, which may be a ready hole in the layer, so the real chance may be orders of magnitude lower.", "collisions_per_site_and_s_at_10_Pa": [4800.0, 4400.0, 4000.0], "log10_chance_per_collision_if_the_way_in_is_free": {"rev-vdW-DF2": [-12.5, -10.8, -9.7], "r²SCAN+rVV10": [-12.2, -10.6, -9.5], "optB88-vdW": [-11.4, -9.9, -8.9], "RPBE": [-29.0, -24.5, -21.3], "range": [17.6, 14.6, 12.4], "range_without_RPBE": [1.1, 0.9, 0.8]}}}, "in_rev-vdW-DF2": {"apart": {"SiH2I2*": "it lies clear of the slab", "I*": "I to 1 Co and 1 Si", "SiH2I*": "Si to 1 Co and 2 Si"}, "along_the_path": {"before": {"eV_against_the_top_on_the_structures_mesh": -1.32, "parting_Si2–I5_Å": 2.45, "bonded": "it lies clear of the slab"}, "top": {"eV_against_the_top_on_the_structures_mesh": 0.0, "parting_Si2–I5_Å": 4.11, "bonded": "I to 1 Co and 1 Si"}}, "at_the_top": {"bonds_to_the_slab_Å": {"I5–Si(s)": [2.58], "I5–Co(s)": [2.85]}, "own_bonds_Å": {"I1–Si2": 2.55, "Si2–H3": 1.51, "Si2–H4": 1.51}, "bader_charge_e": -0.58, "bader_charges_e": {"I1": -0.5, "Si2": 1.48, "H3": -0.63, "H4": -0.63, "I5": -0.3}, "work_function_eV": {"the_layer_alone": 4.06, "with_it": 4.78}, "moment_of_the_cell_μB": 0.51, "wavenumbers_cm-1": "14 22 40 50 70 74 91 122 129 276 577 592 878 2016 2053", "to_the_nearest_spectators_Å": ["I5–H(l) 2.71", "I5–H(l) 2.84", "I5–H(l) 2.90"], "structure_Å": "I1 0.00 0.00 5.02; Si2 2.48 0.48 4.69; H3 3.07 -0.79 5.25; H4 2.72 1.49 5.79; I5 4.83 2.31 1.85; Co(s) 4.77 3.51 -0.73; Si(s) 5.79 1.51 -0.40; H(l) 3.02 4.28 2.25; H(l) 7.59 2.97 1.75; H(l) 4.52 5.20 1.90"}}, "notes": ["Some of the clean face's values are from a cell of another width.", "In RPBE the reactant lies above the free molecule at this structure, so barriers and rates from that state mean little there."], "run_times": ["a search for a fragment's layers with the learned potential PET-MAD (244 atoms): 6,794 s on 16 vCPUs (AMD EPYC).", "anneals by molecular dynamics, and relaxations with a learned potential, and not DFT (204 atoms): 115 s on one shared H100.", "relaxations with a learned potential, and not DFT (204 atoms): 3 s on one shared H100.", "rev-vdW-DF2 relaxation of a slab in our DFT code, 4 runs (204 atoms): 220 to 486 s each on 16 vCPUs (AMD EPYC).", "rev-vdW-DF2 single point on a slab in our DFT code, with a search for lower electronic states, 3 runs (204 to 209 atoms): 369 to 978 s each on 32 vCPUs (AMD EPYC).", "a search for a fragment's poses with the learned potential PET-MAD (149 atoms): 952 s on 16 vCPUs (AMD EPYC).", "a search for a step's saddles with the learned potential PET-MAD, 2 runs (149 to 209 atoms): 2,998 to 8,233 s each on 16 vCPUs (AMD EPYC, Intel Xeon).", "a search for a fragment's poses among spectators with the learned potential PET-MAD (209 atoms): 1,491 s on 16 vCPUs (AMD EPYC).", "rev-vdW-DF2 search for a saddle and its ends in our DFT code, with the learned potential PET-MAD choosing the steps (209 atoms): 8,703 s on 16 vCPUs (Intel Xeon).", "r²SCAN+rVV10 single point on a slab in our DFT code, with a search for lower electronic states, 2 runs (204 to 209 atoms): 282 to 1,304 s each on 32 vCPUs (AMD EPYC, Intel Xeon).", "optB88-vdW single point on a slab in our DFT code, with a search for lower electronic states, 2 runs (204 to 209 atoms): 84 to 1,246 s each on 32 vCPUs (AMD EPYC, Intel Xeon).", "RPBE single point on a slab in our DFT code, with a search for lower electronic states, 2 runs (204 to 209 atoms): 75 to 396 s each on 32 vCPUs (AMD EPYC).", "rev-vdW-DF2 single point on a slab in our DFT code, with a search for lower electronic states (204 atoms): 80 s on 16 vCPUs (AMD EPYC).", "rev-vdW-DF2 force constants of an adsorbate by finite differences in our DFT code (209 atoms): 1,090 s on 16 vCPUs (AMD EPYC)."]}